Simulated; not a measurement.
{"formula": "YbTaO4", "space_group": "P2/c", "property": "surface energy and band edges", "of": {"face": "(1 1 -1)", "termination": "O, with 2 O at 0.18 Å beneath it as cut"}, "method": {"name": "r²SCAN on a slab, with HSE06 for the band edges that are marked so", "program": "dft", "known_error": "Magnets with a gap are untested, and on ten faces of other crystals ionisation energies were on average 0.8 eV too low in r²SCAN and 0.4 eV off in HSE06, and up to 1.7 and 1.1 too low."}, "notes": ["The slab was started in the crystal's magnetic order, and no other was tried at the face.", "Its f electrons can settle in other orbitals than the crystal's, which isn't checked directly. In our tests that moved a metal's surface energy by about 0.1 J/m², and made an oxide's far too high.", "The band edges are the crystal's own, and leave out the face's states in the gap.", "The moments are sizes, for each element's outermost atoms, however deep those lie. Each is within a sphere whose radius is about 0.4 of its atom's shortest bond, so a change in that bond at the face changes the value by that alone.", "The cut breaks 8.8 Yb–O (2.29 to 2.31 Å) and 4.4 Ta–O (1.98 Å) bonds per nm², for the two new faces together.", "The slab's atoms weren't shaken in DFT, so any distortion that orders the orbitals at the face may have been missed. In our tests with a U on six faces whose ions have a choice of orbitals, shaking lowered two surface energies, by 12 and 23%.", "The slab is bare and stoichiometric. A learned potential (PET-OMat) chose its cut and starting positions, from which r²SCAN relaxed it, with its middle held. A reconstruction may have been missed.", "The remaining notes are on the crystal's structure and ground state.", "r²SCAN binds trivalent Yb too weakly, by about 0.6 eV for each Yb atom beyond its usual error, and divalent YbCl₂ by 0.4, in our tests against measurement. It also puts Yb's filled 4f levels too high, which narrows the gap of a compound of divalent Yb or closes it.", "Beside the open 4f shell of trivalent Ce, Eu or Yb, the gap in r²SCAN usually opens at the 4f levels, and was 4 to 8 times too narrow in our tests on five oxides.", "With spin–orbit coupling a gap in r²SCAN is usually too narrow, so it needn't be nearer the real one than the gap without.", "r²SCAN can choose the wrong magnetic order, or give one to a crystal that really has none."], "caution": "The crystal's structure or ground state is in some doubt; see the notes after the results.", "structure": {"cell": {"a": 5.073, "b": 5.389, "c": 5.248, "beta": 96.17}, "sites": [["Yb", "2e", 0, 0.2346, 0.25], ["Ta", "2f", 0.5, 0.6994, 0.25], ["O", "4g", 0.2502, 0.0778, 0.5942], ["O", "4g", 0.2656, 0.4379, 0.9923]], "relaxed_in": "r²SCAN", "starting_structure": "a calculated one from the Materials Project", "slab": {"atoms": 72, "thickness_A": 18.8, "surface_cell": {"a": 6.9, "b": 7.4, "gamma": 116.6}}}, "values": {"surface_energy_J_per_m2": 0.99, "ionisation_energy_eV": 7.28, "electron_affinity_eV": 6.34, "ionisation_energy_hse06_eV": 8.34, "electron_affinity_hse06_eV": 3.73, "gap_at_face_eV": 0.83, "filled_surface_states_above_valence_top_eV": 0.11, "tensile_surface_stress_averaged_over_directions_N_per_m": 2.7, "outer_atoms_move_out_from_slab_middle_A": {"O": 0.08}, "moment_within_spheres_of_topmost_atoms_μB": {"Yb": 0.92}, "their_moment_within_spheres_in_the_crystal_μB": {"Yb": 0.94}}, "ground_state": {"method": "r²SCAN", "program": "dft", "energy_above_hull_meV_per_atom": 0, "magnetic_order": "ferromagnetic", "kind_of_order_is_decided_in_this_method": false}, "notes_on_the_results": {"notes": ["The values leave out spin–orbit coupling, which takes the crystal's gap from 0.94 to 0.78 eV, and can move both band edges.", "The remaining notes are on the crystal's structure and ground state.", "The magnetic order is undecided, since the lowest states are too close to rank with confidence.", "The gap depends on the order: in r²SCAN and on the same k-points, another state, with opposed spins and no net moment, has a gap that is 0.11 eV wider."]}, "run_times": {"this_property": ["The learned potential PET-OMat, first guess at the structure, which DFT may not use (12 atoms): 11 s on 4 vCPUs (Intel Xeon).", "The learned potential PET-OMat, screening and relaxations of candidate slabs, 3 runs (at most 96 atoms): from 96 s (1 face) to 5.5 min (12 faces) on 16 vCPUs (AMD EPYC), summing to 9.8 min.", "r²SCAN relaxation in a fixed cell (24 atoms, 25 k-points, spin-polarised, cell with vacuum, 9 steps): 72 s on 4 vCPUs (AMD EPYC 9R45).", "r²SCAN relaxation in a fixed cell, 4 runs (spin-polarised, cell with vacuum): from 91 s (36 atoms, 25 k-points, 5 steps) to 2.5 min (36 atoms, 25 k-points, 12 steps) on 16 vCPUs, summing to 7.7 min.", "r²SCAN relaxation in a fixed cell (48 atoms, 12 k-points, spin-polarised, cell with vacuum, 8 steps): 6 s on one H100 GPU.", "r²SCAN single point, 3 runs (spin-polarised): from 16 s (12 atoms, 252 k-points) to 2.6 min (24 atoms, 36 k-points, cell with vacuum) on 4 vCPUs, summing to 3.9 min.", "r²SCAN single point, 9 runs (spin-polarised): from 14 s (12 atoms, 252 k-points) to 1.7 min (72 atoms, 20 k-points, cell with vacuum) on 16 vCPUs, summing to 7.5 min.", "r²SCAN single point with band energies, 3 runs (spin-polarised, cell with vacuum): from 73 s (36 atoms, 36 k-points, bands at 38 k-points) to 2.3 min (72 atoms, 20 k-points, bands at 20 k-points) on 16 vCPUs (AMD EPYC), summing to 5.7 min.", "r²SCAN single point with band energies, 2 runs (12 atoms, bands at 1 k-point, spin-polarised): 22 s (54 k-points) and 30 s (126 k-points) on 4 vCPUs (Intel Xeon).", "HSE06 single point with band energies (12 atoms, 54 k-points, bands at 7 k-points, spin-polarised): 3.4 min on 16 vCPUs (AMD EPYC).", "HSE06 single point, with its SCF unconverged, 3 runs (spin-polarised, cell with vacuum): from 3.3 min (24 atoms, 16 k-points) to 7.5 min (48 atoms, 9 k-points) on 16 vCPUs (AMD EPYC), summing to 17 min.", "HSE06 single point, 3 runs (spin-polarised, cell with vacuum): from 27 min (24 atoms, 16 k-points) to 5.1 h (48 atoms, 9 k-points) on 16 vCPUs, summing to 7.1 h.", "Together these used 127 vCPU-hours and 6 s of an H100.", "These runs were for 3 cuts of its faces together."]}}